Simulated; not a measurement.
{"formula": "Ba2Ho(BO3)2Cl", "space_group": "P2_1/m", "property": "point defect", "of": {"defect": "La on Ba's site", "site": ["Ba", "2e", 0.0915, 0.25, 0.205]}, "method": {"name": "r²SCAN supercell at one k-point, searched from several starting structures in PBEsol, corrected for its size, and set against HSE06's band edges", "program": "VASP 6.6.1, with our DFT code for the band edges and the permittivity, and pydefect 0.10.1 for the correction"}, "notes": ["Charges from +1 to −1 were calculated, in a supercell of 96 atoms whose images lie 12.4 Å apart. There, at one mean-value k-point, away from Γ, VASP relaxed twelve defect structures with PBEsol, and then, with r²SCAN, the best at each charge that the defect held. A relaxation stops, often at its first step in the second functional, once it is predicted to gain under 4 meV more in the first or 8 meV in the second, and that gain is counted. One that runs out of steps may have up to 50 meV left. The size correction (after Kumagai and Oba) uses a static permittivity of 9.4 to 12.7 by axis. Of two sites it is on the one that is lowest at a charge of +1, by 0.19 eV in PBEsol. Its other charges were started only there, and on another site its levels may differ.", "Only the nearest neighbours are listed, so longer bonds may be left out.", "The remaining notes are on the crystal's structure and ground state.", "Ho is calculated as trivalent, with its 4f electrons held in the core, so their moment and levels are left out. Its PAW file is pslibrary's, regenerated with an added f projector that was set by agreement with VASP.", "The gap in r²SCAN is usually too narrow, but the 4f levels that are left out, above all Pr's and Tb's, can really lie inside a wide gap, and make the real one narrower still."], "caution": "Some of these results are doubtful; see the notes after them.", "values": {"stable_charges": null, "transition_levels": null}, "structure": {"cell": {"a": 6.412, "b": 5.297, "c": 11.283, "beta": 96.17}, "sites": [["Ba", "2e", 0.0915, 0.25, 0.205], ["Ba", "2e", 0.3433, 0.25, 0.5757], ["Ho", "2e", 0.3484, 0.25, 0.9138], ["B", "2e", 0.6232, 0.25, 0.2733], ["B", "2e", 0.7898, 0.25, 0.9278], ["O", "2e", 0.4761, 0.25, 0.3531], ["O", "2e", 0.9938, 0.25, 0.9075], ["O", "4f", 0.2921, 0.5272, 0.764], ["O", "4f", 0.3255, 0.5303, 0.0649], ["Cl", "2e", 0.8513, 0.25, 0.5869]], "relaxed_in": "r²SCAN", "starting_structure": "a measured one from the Crystallography Open Database"}, "ground_state": {"method": "r²SCAN", "program": "our DFT code", "energy_above_hull_meV_per_atom": 0, "magnetic_order_without_4f_moments": "none"}, "notes_on_the_results": {"notes": ["The band edges are HSE06's, by our DFT code, 5.8 eV apart. Aligned by the mean electrostatic potential, HSE06's valence-band top lies 0.81 eV below r²SCAN's, and its conduction-band bottom 0.29 eV above r²SCAN's, whose gap is 4.72 eV with the supercell's settings. The 4f electrons of Ho are held in the core, so any band edge, level or trapping that they would bring is left out. Unless it is said below, a deep level stays put while those edges move, so its depth changes by that edge's shift.", "The defect's levels aren't settled, since at a charge of 0 a run didn't finish or didn't settle.", "The study goes on without counting those runs of the defect, so none of the numbers below is settled. As the Fermi level rises through the gap, the defect's charge goes from +1 to 0, then −1. (+1/0) lies 4.96 eV above the valence-band top and 0.85 eV below the conduction-band bottom. (0/−1) lies 5.72 eV above the valence-band top and 0.09 eV below the conduction-band bottom. A missing state could only deepen the donor level.", "At a charge of +1, it has 8 O at 2.46 to 2.78 Å and 3 B at 2.99 to 3.10 Å, where Ba had 8 O at 2.73 to 3.35 Å, 3 B at 3.18 Å and 2 Cl at 3.53 Å (of which 2 Cl are now 3.81 Å away), and lies 0.3 Å off the site. At a charge of 0, with one unpaired electron and 60% of the atoms' spin on one La, it has 8 O at 2.53 to 3.32 Å, 3 B at 3.02 to 3.09 Å and 2 Cl at 3.66 Å, where Ba had 8 O at 2.73 to 3.35 Å, 3 B at 3.18 Å and 2 Cl at 3.53 Å. At a charge of −1, it has 8 O at 2.53 to 3.48 Å, 3 B at 2.89 to 3.16 Å and 2 Cl at 3.63 Å, where Ba had 8 O at 2.73 to 3.35 Å, 3 B at 3.18 Å and 2 Cl at 3.53 Å.", "Formation energy, not settled: −0.42 eV with the Fermi level in mid-gap (−3.32 eV at the valence-band top and 1.55 eV at the conduction-band bottom), under the conditions of growth that favour the defect most, with chemical potentials, counted from the elements at 0 K, of −2.61 eV for La and −1.97 eV for Ba, in equilibrium with solid BaCl₂ from the Materials Project, solid HoBO₃ from the Materials Project, solid LaB₆ from the Materials Project, solid Ho₂O₃ from the Materials Project and solid LaBO₃ from the Materials Project. Where the energy is below zero, the defect would form until it had moved the Fermi level.", "At a charge of 0 the defect can capture a hole from the valence-band top, which frees 4.96 eV. Its luminescence isn't settled, since its levels aren't, so these numbers are only for information. The atoms then move, by 5.2 amu^½ Å in mass-weighted distance, and give 1.06 eV to phonons, so the emission peaks at 3.90 eV. Of that relaxation, 0.41 eV is the correction for the cell's size, mostly for the ions' polarisation beyond it. The motion and its forces are only those within the cell. By the forces that set off that motion, the phonons' mean energy is 44 meV, and so the Huang–Rhys factor is 24. That makes the band 0.51 eV wide at half its height in the cold, and 0.61 eV at 300 K. The two states' parabolas cross 3.6 eV up, which is the classical barrier to capture without light. Any error in HSE06's gap passes into these energies.", "At a charge of 0 at least one starting structure didn't settle, or rearranged the whole cell, and is left out. Where La has a partly filled d or f shell, its levels are less sure, since r²SCAN misplaces such a shell."], "on_the_method": {"known_error": "Twenty donors' levels were 0.15 eV from measured ones on average, but the seven deeper than 0.1 eV were 0.4 off and the worst 1.4; formation energies were 0.5 eV off for Schottky and Frenkel pairs, nearly all in halides, and a like calculation of neutral oxygen vacancies was 0.8 eV off."}}, "run_times": {"this_property": ["Our DFT code, r²SCAN single point (24 atoms, 24 k-points): 29 s on 4 vCPUs (Intel Xeon).", "Our DFT code, HSE06 single point with band energies (24 atoms, 18 k-points, bands at 1 k-point): 70 s on 16 vCPUs (AMD EPYC).", "Our DFT code, r²SCAN single point with band energies (24 atoms, 64 k-points, bands at 4 k-points): 10 s on 16 vCPUs (AMD EPYC).", "Our DFT code, r²SCAN DFPT Γ-point phonons, permittivity and Born charges with their ground state (24 atoms, 24 k-points): 9.2 min on 16 vCPUs (AMD EPYC).", "pydefect, finite-size charge corrections, 13 runs: 2 to 3 s each on 4 vCPUs, summing to 27 s.", "Its runs, timed or not, include those on the perfect crystal, and any on an element, but not those behind its hull of competing phases."]}}